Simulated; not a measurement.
{"formula": "CsRa2Co2F9", "space_group": "R3m", "property": "band gap", "method": {"name": "HSE06, without phonons or spin–orbit coupling, but for the values that name the coupling", "program": "dft", "known_error": "In our tests on 44 magnetic insulators of 3d metals, HSE06 missed the measured gap, mostly an edge of absorption, by 0.7 eV on average, and was usually too wide."}, "notes": ["The least direct gap is taken within one spin.", "Excitations within a partly filled d shell can absorb light far below this gap.", "That is with the moments along c, and is only an estimate, since a magnet's band edges may be other states in the two methods.", "Coordinates of k are in the reciprocal axes of the conventional cell.", "The remaining notes are on the crystal's structure and ground state.", "Nearly all the compounds of Ra from which the hull is built are copies of like elements' compounds, so a missing competing phase is likelier than usual.", "r²SCAN+U can choose the wrong magnetic order, or give one to a crystal that really has none."], "values": {"band_gap_eV": 5.16, "gap_type": "between opposite spins", "valence_top_at": "zone-boundary point k = (0.5, 0, 0.5)", "conduction_bottom_at": "Γ", "least_direct_gap_eV": 5.21, "least_direct_gap_at": "zone-boundary point k = (0, 0.5, 1)", "band_gap_with_spin_orbit_eV": 5.16, "sizes_of_the_largest_moments_within_atomic_spheres_μB": {"Co": 2.62}}, "structure": {"cell": {"a": 5.977, "c": 21.562}, "sites": [["Cs", "3a", 0, 0, 0], ["Ra", "3a", 0, 0, 0.2154], ["Ra", "3a", 0, 0, 0.4228], ["Co", "3a", 0, 0, 0.6085], ["Co", "3a", 0, 0, 0.8249], ["F", "9b", 0.1604, 0.8396, 0.545], ["F", "9b", 0.1638, 0.8362, 0.3185], ["F", "9b", 0.1667, 0.8333, 0.7795]], "relaxed_in": "r²SCAN+U (U = 2.3 eV on Co)", "starting_structure": "a guess, made by putting other elements into another crystal's structure, with its cell estimated from like compounds, by learned potentials and a fit to DFT's volumes"}, "ground_state": {"method": "r²SCAN+U", "program": "dft", "energy_above_hull_meV_per_atom": 0, "band_gap_eV": 4.02, "band_gap_with_spin_orbit_eV": 4.01, "magnetic_order": "ferrimagnetic"}, "notes_on_the_results": {"notes": ["The valence top is in the spin of the negative moments, and the conduction bottom in the other.", "Spin–orbit coupling doesn't change the gap in r²SCAN+U on this structure, and so is taken not to change HSE06's.", "The remaining notes are on the crystal's structure and ground state.", "Its opposed Co moments are equal, as in an antiferromagnet, and it counts as ferrimagnetic only because no symmetry relates their sites."]}, "run_times": {"this_property": ["HSE06 single point with band energies (14 atoms, 25 k-points, bands at 3 k-points, spin-polarised): 37 s on 32 vCPUs (Intel Xeon)."]}}